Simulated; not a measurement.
{"formula": "SrGdAgS3", "space_group": "C2/m", "property": "refractive index and optical absorption", "method": {"name": "r²SCAN by independent particles, moved to HSE06's gap, without excitons, local fields, phonons or spin–orbit coupling", "program": "dft", "known_error": "We have no test on magnets, and in our tests on 54 other crystals with direct gaps over 1.2 eV, it missed the refractive index measured below the gap by 3% on average."}, "notes": ["In a magnet one shift for all transitions is crude, and those within an ion's own shell, which colour many such crystals, are missing. r²SCAN misplaces the f levels of Gd, so the transitions from or to them are unreliable.", "The onsets share the error of HSE06's gap. In our tests on 80 compounds of Cu or Ag, HSE06 missed the measured gap by 0.35 eV on average, and was usually too narrow.", "Coordinates of k are in the reciprocal axes of the conventional cell.", "The remaining notes are on the crystal's structure and ground state.", "The gap in r²SCAN is typically 20 to 30% too narrow, by our tests.", "r²SCAN can choose the wrong magnetic order, or give one to a crystal that really has none."], "caution": "Some of these results are doubtful; see the notes after them.", "structure": {"cell": {"a": 17.426, "b": 3.998, "c": 8.376, "beta": 103.72}, "sites": [["Ag", "4i", 0.021, 0, 0.7112], ["Sr", "4i", 0.3673, 0, 0.9294], ["Gd", "4i", 0.3356, 0, 0.4124], ["S", "2a", 0, 0, 0], ["S", "2d", 0, 0.5, 0.5], ["S", "4i", 0.172, 0, 0.3599], ["S", "4i", 0.1797, 0, 0.8221]], "relaxed_in": "r²SCAN", "starting_structure": "a calculated one from the Open Quantum Materials Database"}, "values": {"refractive_index_at_long_wavelengths": 2.43, "electronic_permittivity": 5.92, "refractive_index_at_589_nm": 2.61, "refractive_index_at_589_nm_by_polarisation": {"at 6° from a": 2.58, "nearly perpendicular to the ab plane": 2.62, "along b": 2.64}, "birefringence_at_long_wavelengths": 0.025, "birefringence_at_589_nm": 0.056, "abbe_number": null, "onset_of_direct_absorption_at_1_per_μm_eV": 2.46, "onset_above_band_gap_eV": 0.68, "onset_of_direct_absorption_at_10_per_μm_eV": 3.16, "direct_absorption_at_589_nm_per_μm": 0.11, "efficiency_of_an_ideal_solar_cell_0.5_μm_thick_by_direct_absorption_percent": 10.5}, "ground_state": {"method": "r²SCAN", "program": "dft", "energy_above_hull_meV_per_atom": 0, "magnetic_order": "antiferromagnetic"}, "notes_on_the_results": {"notes": ["Every transition is moved up by 0.59 eV, which makes the least direct gap 1.81 eV, as in HSE06. The band gap in HSE06 is 1.78 eV, and without phonons nothing is absorbed between the two.", "The transition across r²SCAN's least direct gap, at the zone-boundary point k = (1, 0, 0), is forbidden or nearly so: its Kane energy 2|p|²/m is under 0.01 eV. The first transition at that point whose mean Kane energy is 1 eV or more lies 1.86 eV higher.", "Direct absorption that is under 1 per μm, but can still matter in a thick piece, begins at the least direct gap of 1.81 eV.", "Some polarisation reaches 1 per μm at 2.27 eV, and at 2.95 eV all of them do, a spread of 0.68 eV. The first polarisation lies along b and the last at 37° from a, 90° apart.", "Up to 9 eV, the mean ε₂, smoothed by 0.1 eV, has peaks of 6.3 at 4.7 eV and 7.8 at 7.6 eV.", "Light of 589 nm lies above the direct gap, so the index there is the real part of a complex one, which we haven't tested and which can change fast with the wavelength. The mean index rises by 0.1618 from 656 to 486 nm, for an Abbe number of 10.0, which doesn't count, since the crystal absorbs at or near those wavelengths.", "Sunlight (AM1.5G) offers 20.1 mA/cm² above the band gap of 1.78 eV, of which a film 500 nm thick on a mirror, with no reflection at its front, absorbs 7.9. With only the radiative loss of a perfect absorber with that gap, a film's efficiency would be 10.5%."]}, "run_times": {"this_property": ["HSE06 single point with band energies (12 atoms, 36 k-points, bands at 2 k-points, spin-polarised): 65 s on 16 vCPUs (Intel Xeon).", "r²SCAN single point with independent-particle optics (12 atoms, 160 k-points, 80-point k-mesh for the optics, 152 bands, k·p interpolation between the k-points, spin-polarised): 1.9 min on 16 vCPUs (Intel Xeon).", "r²SCAN single point with independent-particle optics (12 atoms, 160 k-points, 1 k-point for the optics, 52 empty bands, spin-polarised): 78 s on 16 vCPUs (AMD EPYC).", "Together these used 69 vCPU-minutes."]}}